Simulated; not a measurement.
{"material": "amorphous SiO₂/largely crystalline HfO₂ with an oxide layer of 75% Na and 25% Sn", "family": "dipole layers between amorphous silica and largely crystalline hafnia", "design": {"dopant": "Sn", "codopant": "Na", "share": 75}, "added_cations_1e14_per_cm2": {"Na": 5.44, "Sn": 1.81}, "method": "Learned potentials made this structure. NEP89 quenched the two films, and PET-MAD relaxed them, and then, with every mass set to 25 u, melted the middle of the stack at 5000 K, held it at 3200 K for 4.5 ps, cooled it to 1400 K in 9 ps and then to 100 K, and relaxed it. r²SCAN at 500 eV (PAW, Γ point, dipole correction) then relaxed it for up to 12 steps, towards 0.12 eV/Å. Atoms tagged 0 stayed where the potentials put them, and those tagged 2 moved as one body. The undoped stacks' and crystalline oxides' values were calculated beforehand in the DFT code, with the same PAW files. A threshold shift is the vacuum step of a blank, which is the same stack with a layer of HfO₂, less this stack's.", "check_against_measurements": "This method missed its check: for six elements, differences between mean shifts were 0.32 V off, where 0.25 was allowed and predicting no change gives 0.44. That supports a large change's direction, and not its size. The other quantities are unchecked. No measured shift was compared for Na. No measured shift was compared for Sn.", "limits": "There is no silicon channel, gate metal or fixed charge, and the layer was put at the interface by hand. The potentials have no explicit long-range electrostatics. PET-MAD's energies favour large dipoles more than r²SCAN's do, so it probably exaggerates differences between layers. The slab's free faces can set its gap. The melt's height is fixed by an assumed volume for each oxide, which the added thickness mostly repeats.", "note": "This is one small glass. Its step scatters from glass to glass by 0.6 to 1.2 V, depending on the layer, so only the mean of many is a prediction. A state's shares are as the DFT code divides it among the atoms, and another division would give other shares.", "zero_of_the_shifts": "The blank only adds HfO₂ to HfO₂, which should shift nothing, yet its vacuum step lies 0.26 ± 0.05 V from that of the stack with no layer, for an unknown cause. So the zero of these shifts is unsure by about that much, and those from the blank were mostly more negative than the measured ones.", "threshold_shift_of_all_cells_V": {"mean": -1.238, "standard_error": 0.077, "cells": 121, "mean_from_the_stack_with_no_layer": -0.966}, "r2SCAN": {"vacuum_step_hafnia_less_silica_eV": -0.951, "slab_gap_eV": 3.588, "highest_filled_state_shares": {"Si": 0.06, "O": 0.93, "Hf": 0.0, "Na": 0.01, "Sn": 0.0}, "lowest_empty_state_shares": {"Si": 0.02, "O": 0.55, "Hf": 0.18, "Na": 0.02, "Sn": 0.23}, "threshold_shift_V": -1.451, "largest_force_left_eV_per_angstrom": 0.091, "dopants": {"Na": {"effective_coordination_number": 4.45, "oxygen_bond_angstrom": 2.375, "share_of_its_oxygens_on_Si": 0.74, "share_of_its_oxygens_on_Hf": 0.35}, "Sn": {"effective_coordination_number": 4.35, "oxygen_bond_angstrom": 1.983, "share_of_its_oxygens_on_Si": 0.44, "share_of_its_oxygens_on_Hf": 0.56}}, "Si_O_Si_bridges": 43, "oxygens_on_one_Si": 10, "O_O_bonds": 0}, "structure_from_the_learned_potentials": {"cell_angstrom": [10.5, 10.5, 28.0], "elements": "Si O O O O O Si Si Si O O Si O O O O Si O Si O O Si Si O O O Si O O Si O O Si Si O Si O Si O O Si Si Si O O O O O Si O O O O O O O O O Si O O O Si O Si O Si O O O Si O Hf Hf Hf O O O O O O O O O O O O Hf Hf Hf O O Hf Hf Hf O Hf Hf O Hf Hf O O O O O Hf O O O Hf Hf O Hf O O O Hf O Hf O O O O O O O O Hf O O O O O O Hf Hf Hf O Hf O O O O O O O Na Na O Na Sn Na Sn Na O Na O O", "tags": "111000101110100101011000000101000111100011001001010100101011011010010101222211222112211111121122212121211122111121112212211112222212212122211122111111111111111", "positions_angstrom": [[9.669, 5.666, 11.232], [9.019, 5.447, 9.663], [4.203, 9.993, 9.651], [1.648, 9.165, 5.409], [3.771, 7.743, 5.031], [7.476, 1.032, 5.672], [2.786, 1.994, 11.876], [8.667, 5.42, 8.085], [4.423, 5.668, 14.679], [1.733, 0.769, 11.941], [5.563, 3.709, 11.017], [5.131, 8.196, 5.818], [9.54, 7.317, 11.409], [7.151, 5.95, 7.966], [3.136, 3.356, 6.975], [5.874, 6.289, 11.742], [9.757, 3.975, 6.063], [9.001, 4.865, 12.362], [4.71, 3.02, 6.947], [3.591, 2.066, 10.474], [1.934, 4.25, 9.184], [0.182, 9.459, 6.025], [2.316, 7.725, 5.728], [6.136, 0.165, 7.695], [9.752, 8.157, 5.688], [8.655, 4.036, 7.252], [6.038, 0.501, 6.135], [1.695, 9.201, 10.406], [9.465, 2.635, 5.258], [2.032, 4.571, 10.798], [4.958, 1.707, 6.009], [1.26, 6.576, 5.308], [10.224, 6.617, 5.873], [3.313, 8.941, 10.472], [3.841, 1.862, 13.067], [5.125, 2.46, 10.084], [8.04, 4.906, 17.258], [5.891, 5.716, 6.977], [1.317, 1.88, 8.276], [0.708, 3.971, 6.78], [5.852, 10.28, 9.296], [4.932, 5.032, 11.802], [0.189, 0.71, 8.435], [9.818, 6.382, 7.444], [10.221, 9.644, 12.262], [0.458, 9.828, 7.601], [9.933, 0.17, 5.309], [6.088, 1.163, 10.181], [9.016, 1.282, 6.026], [1.841, 3.33, 11.837], [6.062, 6.858, 5.803], [10.392, 0.444, 9.978], [9.345, 1.273, 7.646], [4.539, 5.926, 7.868], [3.447, 7.522, 9.678], [2.402, 7.455, 7.338], [7.962, 8.431, 13.24], [9.585, 5.311, 5.135], [0.727, 10.271, 11.202], [3.453, 5.238, 11.106], [4.741, 8.423, 7.389], [4.883, 9.556, 14.044], [9.458, 8.266, 12.78], [5.104, 2.772, 8.491], [3.634, 8.593, 13.649], [5.697, 9.625, 5.312], [1.774, 3.389, 7.845], [0.802, 5.6, 10.972], [5.662, 4.224, 6.377], [4.624, 4.679, 13.405], [3.788, 7.325, 8.145], [6.664, 9.068, 9.847], [4.408, 4.477, 22.529], [7.908, 9.729, 22.547], [6.157, 1.812, 21.432], [7.908, 0.697, 21.155], [2.688, 9.835, 19.146], [8.013, 7.416, 17.28], [6.159, 8.435, 22.916], [4.409, 3.224, 20.944], [7.911, 8.479, 20.962], [9.74, 7.335, 19.28], [7.78, 10.103, 17.264], [6.155, 5.624, 22.961], [6.154, 0.378, 22.968], [4.407, 2.147, 17.425], [6.217, 2.126, 19.295], [2.527, 6.1, 17.396], [4.422, 8.696, 18.797], [6.346, 6.196, 17.386], [6.235, 7.335, 19.228], [4.408, 0.696, 21.147], [9.648, 6.046, 17.711], [0.844, 3.415, 18.808], [4.407, 9.731, 22.544], [0.907, 0.698, 21.148], [0.907, 4.478, 22.534], [7.933, 3.451, 18.784], [4.41, 8.476, 20.96], [6.153, 0.848, 17.549], [7.906, 4.476, 22.532], [9.66, 4.63, 19.161], [2.657, 0.381, 22.965], [5.961, 4.612, 18.593], [4.396, 10.088, 17.254], [3.271, 5.164, 15.734], [2.659, 7.067, 21.441], [9.654, 3.185, 22.907], [6.089, 1.099, 15.515], [2.796, 4.589, 18.677], [4.412, 3.389, 18.914], [0.978, 8.72, 18.835], [9.66, 8.437, 22.917], [7.877, 8.78, 18.819], [2.318, 9.211, 14.327], [2.692, 1.252, 15.606], [7.908, 5.952, 21.149], [9.657, 1.815, 21.436], [4.377, 7.121, 17.418], [9.659, 7.068, 21.442], [2.659, 5.625, 22.962], [1.218, 9.921, 17.14], [0.828, 2.042, 17.341], [6.114, 9.854, 19.088], [2.594, 2.109, 19.305], [2.659, 3.185, 22.9], [0.903, 3.225, 20.95], [9.659, 0.38, 22.969], [2.658, 1.814, 21.43], [7.907, 3.225, 20.947], [3.868, 7.087, 14.109], [9.657, 5.625, 22.962], [0.909, 5.95, 21.148], [3.68, 8.684, 12.011], [0.908, 8.475, 20.96], [9.587, 0.768, 17.392], [0.908, 9.732, 22.543], [6.158, 7.067, 21.44], [6.156, 3.183, 22.901], [2.705, 0.832, 17.601], [2.5, 7.272, 19.202], [5.842, 5.86, 15.457], [4.409, 5.95, 21.143], [2.658, 8.437, 22.914], [9.791, 10.466, 15.53], [7.986, 2.094, 17.327], [0.828, 7.446, 17.015], [1.708, 3.316, 15.368], [0.725, 7.405, 9.288], [9.721, 9.859, 18.874], [7.16, 7.0, 10.13], [4.352, 0.871, 14.694], [6.169, 8.737, 12.05], [0.646, 9.036, 15.364], [7.422, 5.991, 13.499], [9.649, 2.118, 19.285], [7.553, 9.829, 14.925], [10.355, 7.743, 14.073], [0.771, 4.873, 17.212]]}, "structure_after_r2SCAN": {"cell_angstrom": [10.5, 10.5, 28.0], "elements": "Si O O O O O Si Si Si O O Si O O O O Si O Si O O Si Si O O O Si O O Si O O Si Si O Si O Si O O Si Si Si O O O O O Si O O O O O O O O O Si O O O Si O Si O Si O O O Si O Hf Hf Hf O O O O O O O O O O O O Hf Hf Hf O O Hf Hf Hf O Hf Hf O Hf Hf O O O O O Hf O O O Hf Hf O Hf O O O Hf O Hf O O O O O O O O Hf O O O O O O Hf Hf Hf O Hf O O O O O O O Na Na O Na Sn Na Sn Na O Na O O", "tags": "111000101110100101011000000101000111100011001001010100101011011010010101222211222112211111121122212121211122111121112212211112222212212122211122111111111111111", "positions_angstrom": [[9.73, 5.711, 11.198], [9.047, 5.442, 9.655], [4.111, 10.056, 9.481], [1.648, 9.165, 5.409], [3.771, 7.743, 5.031], [7.476, 1.032, 5.672], [2.763, 2.058, 11.772], [8.667, 5.42, 8.085], [4.443, 5.785, 14.488], [1.672, 0.873, 11.895], [5.566, 3.663, 10.987], [5.131, 8.196, 5.818], [9.527, 7.357, 11.333], [7.151, 5.95, 7.966], [3.136, 3.356, 6.975], [5.959, 6.247, 11.645], [9.757, 3.975, 6.063], [9.136, 4.893, 12.356], [4.71, 3.02, 6.947], [3.501, 2.123, 10.335], [1.891, 4.288, 9.158], [0.182, 9.459, 6.025], [2.316, 7.725, 5.728], [6.136, 0.165, 7.695], [9.752, 8.157, 5.688], [8.655, 4.036, 7.252], [6.038, 0.501, 6.135], [1.66, 9.265, 10.379], [9.465, 2.635, 5.258], [2.064, 4.647, 10.746], [4.958, 1.707, 6.009], [1.26, 6.576, 5.308], [10.224, 6.617, 5.873], [3.279, 9.024, 10.378], [3.945, 1.886, 12.826], [5.084, 2.436, 10.062], [8.081, 5.187, 16.96], [5.891, 5.716, 6.977], [1.317, 1.88, 8.276], [0.708, 3.971, 6.78], [5.783, 10.271, 9.264], [4.974, 5.026, 11.704], [0.189, 0.71, 8.435], [9.818, 6.382, 7.444], [10.199, 9.684, 12.232], [0.458, 9.828, 7.601], [9.933, 0.17, 5.309], [6.008, 1.12, 10.198], [9.016, 1.282, 6.026], [1.87, 3.432, 11.82], [6.062, 6.858, 5.803], [10.332, 0.474, 9.968], [9.345, 1.273, 7.646], [4.539, 5.926, 7.868], [3.413, 7.567, 9.664], [2.402, 7.455, 7.338], [7.936, 8.448, 13.158], [9.585, 5.311, 5.135], [0.694, 10.331, 11.18], [3.514, 5.27, 10.977], [4.741, 8.423, 7.389], [4.901, 9.639, 13.988], [9.43, 8.294, 12.71], [5.104, 2.772, 8.491], [3.654, 8.714, 13.526], [5.697, 9.625, 5.312], [1.774, 3.389, 7.845], [0.866, 5.713, 10.936], [5.662, 4.224, 6.377], [4.606, 4.701, 13.292], [3.788, 7.325, 8.145], [6.541, 9.03, 9.826], [4.445, 4.778, 22.218], [7.945, 10.03, 22.236], [6.194, 2.113, 21.121], [7.945, 0.998, 20.844], [2.728, 10.135, 18.845], [8.045, 7.699, 16.985], [6.196, 8.736, 22.605], [4.446, 3.525, 20.633], [7.948, 8.78, 20.651], [9.768, 7.627, 18.982], [7.823, 10.389, 16.974], [6.192, 5.925, 22.651], [6.191, 0.679, 22.657], [4.44, 2.426, 17.112], [6.252, 2.415, 18.984], [2.564, 6.372, 17.142], [4.451, 8.984, 18.484], [6.386, 6.475, 17.107], [6.264, 7.626, 18.926], [4.445, 0.997, 20.836], [9.679, 6.32, 17.423], [0.881, 3.704, 18.5], [4.444, 10.032, 22.233], [0.944, 0.999, 20.837], [0.944, 4.779, 22.223], [7.971, 3.731, 18.469], [4.447, 8.777, 20.65], [6.203, 1.128, 17.258], [7.943, 4.778, 22.222], [9.69, 4.915, 18.867], [2.694, 0.682, 22.654], [5.998, 4.894, 18.294], [4.423, 10.371, 16.933], [3.298, 5.328, 15.552], [2.696, 7.368, 21.13], [9.691, 3.486, 22.596], [6.152, 1.352, 15.222], [2.84, 4.886, 18.424], [4.449, 3.67, 18.602], [1.009, 9.023, 18.559], [9.698, 8.738, 22.607], [7.914, 9.063, 18.517], [2.309, 9.292, 14.158], [2.704, 1.482, 15.303], [7.945, 6.253, 20.838], [9.694, 2.116, 21.125], [4.411, 7.405, 17.109], [9.696, 7.369, 21.131], [2.696, 5.926, 22.651], [1.212, 10.221, 16.869], [0.865, 2.337, 17.026], [6.137, 10.14, 18.779], [2.629, 2.403, 18.992], [2.696, 3.486, 22.589], [0.94, 3.526, 20.639], [9.696, 0.681, 22.658], [2.695, 2.115, 21.12], [7.944, 3.526, 20.636], [3.9, 7.174, 13.846], [9.694, 5.926, 22.651], [0.946, 6.251, 20.837], [3.729, 8.882, 11.899], [0.945, 8.776, 20.649], [9.626, 1.041, 17.09], [0.944, 10.033, 22.232], [6.195, 7.368, 21.13], [6.193, 3.484, 22.59], [2.72, 1.12, 17.305], [2.544, 7.574, 18.905], [5.873, 6.005, 15.217], [4.446, 6.251, 20.832], [2.695, 8.738, 22.603], [9.811, 10.676, 15.232], [8.03, 2.38, 17.014], [0.857, 7.734, 16.75], [1.679, 3.568, 15.03], [0.69, 7.465, 9.249], [9.753, 10.151, 18.585], [7.257, 7.043, 10.099], [4.4, 0.999, 14.516], [6.108, 8.617, 12.015], [0.626, 9.213, 15.155], [7.474, 5.92, 13.438], [9.686, 2.402, 18.968], [7.621, 10.153, 14.594], [10.35, 7.796, 13.986], [0.814, 5.162, 16.945]]}, "run_times": ["melt and quench of 2 cells with the learned potential PET-MAD, 64 runs (159 atoms): 3,221 to 5,228 s each on 4 vCPUs (AMD EPYC, Intel Xeon).", "r²SCAN relaxation, 124 runs (159 atoms): 97 to 925 s each on 16 vCPUs (AMD EPYC, Intel Xeon).", "HSE06 single point, 4 runs (159 atoms): 355 to 766 s each on 16 vCPUs (AMD EPYC, Intel Xeon)."]}